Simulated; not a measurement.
{"formula": "BaGdB12", "space_group": "P4/mmm", "property": "electric field gradients and quadrupole couplings", "method": {"name": "r²SCAN", "program": "dft", "known_error": "In our tests on 74 crystals, none a known magnet or with a U, 83 quadrupole couplings lay typically 10% from the measured ones, but small ones can be far off, and in four salts with nearly degenerate d orbitals Fe's Mössbauer splittings were mostly 1.6 to 3 times too large."}, "notes": ["The gradients are for atoms at rest. Vzz is the tensor's principal value of largest size. A coupling is the size of eQVzz/h, for the isotope's tabulated quadrupole moment Q (Stone, IAEA, INDC(NDS)-0833, 2021). A site's number counts its element's sites in the structure's order.", "Spin–orbit coupling is left out, which can move the gradients at and beside Gd. In our tests it moved some heavy elements' by next to nothing, and Bi's in Bi₂Se₃ by over half.", "The gradient at Gd is less sure than the known error says: in our tests on three metals, Gd's was 0.4 to 1.6 times the measured one.", "The gradients are those of the magnetic state, whose order, uneven filling of the orbitals or slight distortion can give a site a gradient or an asymmetry that the structure's symmetry forbids. Where it makes a site's atoms differ, the largest is given. An NQR line leaves out the hyperfine field of that order, which would split it.", "The remaining notes are on the crystal's structure and ground state.", "r²SCAN can choose the wrong magnetic order in a metal."], "caution": "Some of these results are doubtful; see the notes after them.", "structure": {"cell": {"a": 4.176, "c": 8.364}, "sites": [["Ba", "1a", 0, 0, 0], ["Gd", "1b", 0, 0, 0.5], ["B", "2h", 0.5, 0.5, 0.1045], ["B", "2h", 0.5, 0.5, 0.4021], ["B", "8t", 0.2016, 0.5, 0.2559]], "relaxed_in": "r²SCAN", "starting_structure": "a calculated one, made by putting other elements into a structure from the Materials Project or the Crystallography Open Database and relaxing it with the learned potential PET-OMat"}, "values": {"sites": {"Ba": {"Vzz_1e21_V_per_m2": null}, "Gd": {"Vzz_1e21_V_per_m2": 0.54, "asymmetry": 0.99, "isotope": "155Gd", "quadrupole_coupling_size_MHz": 16.4, "highest_NQR_line_MHz": 9.46}, "B1": {"Vzz_1e21_V_per_m2": -0.85, "asymmetry": 0.01, "Vzz_axis": "along c (towards a neighbouring B)", "isotope": "11B", "quadrupole_coupling_size_MHz": 0.83, "highest_NQR_line_MHz": 0.415}, "B2": {"Vzz_1e21_V_per_m2": -1.25, "asymmetry": 0.0, "Vzz_axis": "along c (towards a neighbouring B)", "isotope": "11B", "quadrupole_coupling_size_MHz": 1.23, "highest_NQR_line_MHz": 0.615}, "B3": {"Vzz_1e21_V_per_m2": -1.07, "asymmetry": 0.05, "Vzz_axis": "at right angles to c (towards a neighbouring B)", "isotope": "11B", "quadrupole_coupling_size_MHz": 1.05, "highest_NQR_line_MHz": 0.525}}}, "ground_state": {"method": "r²SCAN", "program": "dft", "energy_above_hull_meV_per_atom": 0, "magnetic_order": "antiferromagnetic"}, "notes_on_the_results": {"notes": ["In 10²¹ V/m², Vzz comes out as +0.13 (asymmetry 0.54) at Ba. That isn't given as a value, since it changes much with the k-points.", "By Löwdin's projections, B1's p orbital along the axis of Vzz holds 0.89 electrons, and the two across it 0.77 each on average; B2's p orbital along the axis of Vzz holds 0.93 electrons, and the two across it 0.79 each on average; B3's p orbital along the axis of Vzz holds 0.91 electrons, and the two across it 0.78 each on average. These counts move charge from anions to cations, so they compare only between sites with like neighbours, and to about 0.03 electron. In our tests an imbalance of under 0.2 electron followed the gradient poorly.", "At Gd, a coarser mesh of k-points may change the gradient by up to a quarter, or by 0.04 × 10²¹ V/m² where it is small.", "Where the asymmetry is near 1, Vzz's sign and axis say little."]}, "run_times": {"this_property": ["r²SCAN single point with electric field gradients, 2 runs (28 atoms, spin-polarised): 16 s (192 k-points) and 37 s (324 k-points) on 16 vCPUs (Intel Xeon).", "r²SCAN single point (28 atoms, 288 k-points, spin-polarised): 75 s on 16 vCPUs (Intel Xeon).", "Together these used 34 vCPU-minutes."]}}